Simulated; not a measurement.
{"material": "amorphous SiO₂/largely crystalline HfO₂ with an oxide layer of 50% In and 50% Mo", "family": "dipole layers between amorphous silica and largely crystalline hafnia", "design": {"dopant": "Mo", "codopant": "In", "share": 50}, "added_cations_1e14_per_cm2": {"In": 3.63, "Mo": 3.63}, "method": "Learned potentials made this structure. NEP89 quenched the two films, and PET-MAD relaxed them, and then, with every mass set to 25 u, melted the middle of the stack at 5000 K, held it at 3200 K for 4.5 ps, cooled it to 1400 K in 9 ps and then to 100 K, and relaxed it. r²SCAN at 500 eV (PAW, Γ point, dipole correction) then relaxed it for up to 12 steps, towards 0.12 eV/Å. Atoms tagged 0 stayed where the potentials put them, and those tagged 2 moved as one body. The undoped stacks' and crystalline oxides' values were calculated beforehand in the DFT code, with the same PAW files. A threshold shift is the vacuum step of a blank, which is the same stack with a layer of HfO₂, less this stack's.", "check_against_measurements": "This method missed its check: for six elements, differences between mean shifts were 0.32 V off, where 0.25 was allowed and predicting no change gives 0.44. That supports a large change's direction, and not its size. The other quantities are unchecked. No measured shift was compared for In. No measured shift was compared for Mo.", "limits": "There is no silicon channel, gate metal or fixed charge, and the layer was put at the interface by hand. The potentials have no explicit long-range electrostatics. PET-MAD's energies favour large dipoles more than r²SCAN's do, so it probably exaggerates differences between layers. The slab's free faces can set its gap. The melt's height is fixed by an assumed volume for each oxide, which the added thickness mostly repeats.", "note": "This is one small glass. Its step scatters from glass to glass by 0.6 to 1.2 V, depending on the layer, so only the mean of many is a prediction. A state's shares are as the DFT code divides it among the atoms, and another division would give other shares.", "zero_of_the_shifts": "The blank only adds HfO₂ to HfO₂, which should shift nothing, yet its vacuum step lies 0.26 ± 0.05 V from that of the stack with no layer, for an unknown cause. So the zero of these shifts is unsure by about that much, and those from the blank were mostly more negative than the measured ones. This layer's mean shift is negative from the blank and positive from the stack with no layer, so the calculation doesn't show which way it moves a threshold.", "threshold_shift_of_all_cells_V": {"mean": -0.236, "standard_error": 0.079, "cells": 126, "mean_from_the_stack_with_no_layer": 0.022}, "r2SCAN": {"vacuum_step_hafnia_less_silica_eV": 0.221, "slab_gap_eV": 1.365, "highest_filled_state_shares": {"O": 0.96, "Si": 0.0, "Hf": 0.04, "In": 0.0, "Mo": 0.0}, "lowest_empty_state_shares": {"O": 0.38, "Si": 0.0, "Hf": 0.04, "In": 0.01, "Mo": 0.57}, "threshold_shift_V": -1.604, "largest_force_left_eV_per_angstrom": 0.119, "dopants": {"In": {"effective_coordination_number": 4.75, "oxygen_bond_angstrom": 2.135, "share_of_its_oxygens_on_Si": 0.38, "share_of_its_oxygens_on_Hf": 0.5}, "Mo": {"effective_coordination_number": 4.06, "oxygen_bond_angstrom": 1.799, "share_of_its_oxygens_on_Si": 0.0, "share_of_its_oxygens_on_Hf": 0.72}}, "Si_O_Si_bridges": 45, "oxygens_on_one_Si": 6, "O_O_bonds": 0}, "structure_from_the_learned_potentials": {"cell_angstrom": [10.5, 10.5, 30.0], "elements": "O O O O O O O O Si O Si O O O Si O Si O O Si O Si O O Si Si Si O O O Si O O O Si O Si O O O Si O O O O O O O O Si Si Si Si O Si O O O O Si O O Si O Si O Si O O O Si Si Hf O O Hf Hf O O O O Hf O O O O O Hf O Hf O O O O Hf O O Hf O Hf O Hf O O O O O O Hf O O O O Hf Hf Hf O Hf O O Hf O O O Hf O Hf O O O Hf Hf O O Hf O Hf O O O Hf O Hf O O O O O O O In O In O O Mo O O O O O In Mo O Mo In O O O Mo", "tags": "00101010110110110010100000011110010101010110100010100010111100111010101121212222121221211112112121121212221122221211212211212212212211211112121111111111111111111111111111", "positions_angstrom": [[5.346, 7.885, 5.627], [6.791, 5.822, 6.028], [6.022, 0.132, 10.258], [0.037, 2.566, 6.843], [6.286, 6.182, 12.075], [3.437, 4.273, 8.262], [8.803, 5.432, 12.202], [1.665, 0.792, 5.875], [3.8, 8.953, 11.522], [6.995, 3.704, 12.558], [1.586, 2.216, 6.637], [7.312, 4.912, 10.094], [0.231, 9.128, 10.977], [2.336, 8.826, 7.374], [7.462, 0.749, 9.654], [2.037, 3.147, 10.401], [7.77, 0.373, 6.476], [4.191, 5.452, 6.004], [4.98, 3.357, 14.3], [1.474, 7.513, 7.85], [5.14, 1.976, 12.068], [8.383, 5.905, 6.297], [7.542, 0.557, 8.072], [5.347, 9.317, 7.824], [9.937, 8.491, 6.087], [5.214, 8.133, 8.938], [2.143, 9.734, 6.012], [0.335, 3.815, 12.136], [5.114, 8.397, 12.268], [3.983, 8.614, 9.927], [10.009, 0.015, 11.452], [5.153, 6.782, 8.023], [8.458, 3.424, 8.163], [2.372, 2.428, 13.082], [2.932, 2.97, 9.077], [3.473, 10.384, 12.155], [5.375, 6.476, 6.426], [6.959, 2.255, 10.086], [8.534, 5.994, 7.922], [2.437, 8.042, 11.894], [9.028, 3.075, 6.665], [6.811, 1.564, 14.145], [9.91, 4.843, 9.874], [8.937, 9.77, 6.177], [0.507, 6.498, 11.553], [9.098, 7.178, 5.551], [3.725, 9.862, 5.572], [1.899, 6.135, 7.07], [8.82, 0.298, 10.389], [8.52, 4.809, 9.033], [6.434, 7.735, 11.631], [2.922, 4.879, 6.831], [5.168, 9.394, 6.195], [10.449, 7.977, 7.542], [8.796, 8.79, 13.464], [0.84, 8.941, 5.308], [6.446, 7.892, 10.001], [0.554, 1.23, 11.512], [9.351, 10.306, 12.967], [1.367, 2.61, 11.808], [6.382, 10.398, 5.762], [2.355, 1.893, 8.024], [1.148, 7.794, 10.894], [4.3, 2.234, 9.598], [6.009, 2.651, 13.233], [8.192, 1.866, 5.968], [5.468, 1.682, 10.518], [2.261, 3.598, 6.04], [1.617, 7.358, 9.431], [8.988, 4.465, 5.813], [10.192, 5.121, 11.457], [7.331, 5.021, 11.716], [3.766, 2.399, 24.266], [1.621, 9.611, 14.68], [2.477, 4.152, 24.636], [5.326, 7.521, 19.136], [1.1, 4.151, 23.167], [10.478, 9.402, 22.87], [7.758, 5.894, 22.676], [7.752, 9.396, 22.675], [1.358, 4.184, 21.063], [3.762, 9.399, 24.267], [3.618, 7.645, 20.215], [5.231, 5.9, 22.869], [4.916, 7.649, 24.688], [6.501, 4.187, 21.062], [2.504, 9.4, 22.684], [2.287, 5.992, 20.606], [5.773, 7.816, 16.886], [2.807, 4.65, 17.788], [1.9, 0.777, 16.919], [7.722, 7.648, 24.628], [4.24, 8.73, 14.919], [9.509, 6.055, 20.172], [1.099, 7.652, 23.168], [7.135, 5.185, 16.391], [2.471, 0.65, 24.638], [8.456, 0.823, 15.242], [3.634, 4.648, 19.735], [3.768, 5.899, 24.264], [2.21, 7.633, 16.201], [6.351, 4.151, 23.162], [6.453, 9.301, 18.761], [10.163, 7.652, 24.692], [4.918, 4.15, 24.689], [2.474, 7.652, 24.64], [10.122, 2.897, 17.533], [6.016, 5.695, 19.081], [9.011, 9.399, 24.259], [2.508, 5.903, 22.683], [10.48, 2.402, 22.87], [5.227, 9.402, 22.872], [9.759, 8.273, 16.802], [9.013, 2.4, 24.26], [7.59, 5.899, 20.519], [2.327, 2.492, 20.588], [4.914, 0.651, 24.691], [3.656, 1.329, 17.974], [7.721, 0.652, 24.624], [10.161, 0.65, 24.688], [7.681, 8.619, 16.962], [6.431, 0.665, 20.873], [7.724, 4.153, 24.637], [4.181, 2.142, 19.981], [6.344, 0.651, 23.159], [7.755, 2.408, 22.676], [2.226, 9.277, 20.285], [10.483, 5.902, 22.875], [10.165, 4.149, 24.69], [1.554, 0.655, 20.87], [1.098, 0.651, 23.166], [9.012, 5.898, 24.262], [3.491, 10.108, 18.887], [8.113, 7.401, 18.528], [6.347, 7.651, 23.158], [6.425, 7.483, 20.905], [0.948, 9.366, 16.675], [7.518, 0.121, 16.857], [1.428, 5.816, 18.728], [2.506, 2.397, 22.685], [10.149, 7.003, 18.582], [5.228, 2.402, 22.871], [5.491, 3.696, 19.435], [9.728, 5.447, 17.205], [4.244, 5.898, 15.13], [7.775, 8.347, 12.285], [1.0, 8.78, 18.684], [4.537, 3.559, 17.446], [1.819, 5.646, 13.766], [2.015, 3.564, 16.064], [5.81, 2.49, 16.087], [10.126, 0.402, 16.33], [1.475, 7.577, 13.994], [1.184, 7.64, 21.021], [7.741, 3.966, 18.79], [8.36, 4.291, 17.168], [7.923, 2.693, 16.193], [2.154, 2.726, 18.519], [3.886, 6.476, 17.772], [8.011, 9.257, 14.834], [4.285, 1.054, 15.978], [2.994, 4.133, 14.154], [4.091, 7.351, 16.041], [10.244, 2.329, 14.89], [0.674, 2.193, 16.378], [3.379, 0.158, 14.212], [6.006, 1.8, 18.315], [9.961, 7.788, 13.77], [8.687, 0.628, 19.32], [7.008, 0.472, 19.255]]}, "structure_after_r2SCAN": {"cell_angstrom": [10.5, 10.5, 30.0], "elements": "O O O O O O O O Si O Si O O O Si O Si O O Si O Si O O Si Si Si O O O Si O O O Si O Si O O O Si O O O O O O O O Si Si Si Si O Si O O O O Si O O Si O Si O Si O O O Si Si Hf O O Hf Hf O O O O Hf O O O O O Hf O Hf O O O O Hf O O Hf O Hf O Hf O O O O O O Hf O O O O Hf Hf Hf O Hf O O Hf O O O Hf O Hf O O O Hf Hf O O Hf O Hf O O O Hf O Hf O O O O O O O In O In O O Mo O O O O O In Mo O Mo In O O O Mo", "tags": "00101010110110110010100000011110010101010110100010100010111100111010101121212222121221211112112121121212221122221211212211212212212211211112121111111111111111111111111111", "positions_angstrom": [[5.346, 7.885, 5.627], [6.791, 5.822, 6.028], [6.023, 0.146, 10.258], [0.037, 2.566, 6.843], [6.28, 6.228, 12.067], [3.437, 4.273, 8.262], [8.784, 5.417, 12.214], [1.665, 0.792, 5.875], [3.751, 8.986, 11.475], [6.942, 3.724, 12.478], [1.586, 2.216, 6.637], [7.306, 4.953, 10.076], [0.221, 9.175, 10.908], [2.336, 8.826, 7.374], [7.449, 0.776, 9.645], [2.082, 3.167, 10.42], [7.77, 0.373, 6.476], [4.191, 5.452, 6.004], [4.882, 3.5, 14.152], [1.474, 7.513, 7.85], [5.025, 2.065, 11.967], [8.383, 5.905, 6.297], [7.542, 0.557, 8.072], [5.347, 9.317, 7.824], [9.937, 8.491, 6.087], [5.214, 8.133, 8.938], [2.143, 9.734, 6.012], [0.348, 3.84, 12.118], [5.055, 8.424, 12.235], [3.964, 8.599, 9.891], [10.0, 0.048, 11.405], [5.153, 6.782, 8.023], [8.458, 3.424, 8.163], [2.33, 2.42, 13.086], [2.932, 2.97, 9.077], [3.407, 10.439, 12.019], [5.375, 6.476, 6.426], [6.936, 2.28, 10.053], [8.534, 5.994, 7.922], [2.4, 8.066, 11.853], [9.028, 3.075, 6.665], [6.655, 1.61, 14.027], [9.9, 4.824, 9.883], [8.937, 9.77, 6.177], [0.391, 6.576, 11.503], [9.098, 7.178, 5.551], [3.725, 9.862, 5.572], [1.899, 6.135, 7.07], [8.824, 0.348, 10.342], [8.52, 4.809, 9.033], [6.39, 7.781, 11.62], [2.922, 4.879, 6.831], [5.168, 9.394, 6.195], [10.449, 7.977, 7.542], [8.71, 8.894, 13.431], [0.84, 8.941, 5.308], [6.44, 7.908, 9.99], [0.546, 1.262, 11.45], [9.317, 10.37, 12.894], [1.355, 2.619, 11.788], [6.382, 10.398, 5.762], [2.355, 1.893, 8.024], [1.115, 7.826, 10.858], [4.308, 2.212, 9.5], [5.898, 2.724, 13.135], [8.192, 1.866, 5.968], [5.444, 1.691, 10.465], [2.261, 3.598, 6.04], [1.617, 7.343, 9.422], [8.988, 4.465, 5.813], [10.175, 5.144, 11.463], [7.311, 5.06, 11.697], [3.537, 2.58, 24.022], [1.425, 9.773, 14.492], [2.248, 4.333, 24.392], [5.12, 7.746, 18.979], [0.871, 4.332, 22.922], [10.249, 9.582, 22.625], [7.529, 6.075, 22.431], [7.524, 9.577, 22.431], [1.14, 4.361, 20.819], [3.534, 9.58, 24.022], [3.418, 7.804, 20.048], [5.002, 6.081, 22.624], [4.688, 7.83, 24.443], [6.306, 4.365, 20.814], [2.275, 9.58, 22.439], [2.08, 6.165, 20.397], [5.594, 8.029, 16.715], [2.611, 4.833, 17.589], [1.755, 0.918, 16.744], [7.493, 7.829, 24.383], [4.023, 8.938, 14.772], [9.326, 6.142, 19.958], [0.871, 7.833, 22.924], [7.016, 5.454, 16.119], [2.243, 0.83, 24.393], [8.319, 0.997, 15.152], [3.413, 4.824, 19.506], [3.539, 6.08, 24.02], [2.029, 7.771, 16.015], [6.122, 4.331, 22.917], [6.346, 9.48, 18.603], [9.934, 7.833, 24.447], [4.69, 4.33, 24.444], [2.245, 7.833, 24.395], [9.944, 3.1, 17.373], [5.768, 5.908, 18.878], [8.782, 9.58, 24.014], [2.279, 6.084, 22.438], [10.252, 2.582, 22.626], [4.998, 9.582, 22.627], [9.579, 8.458, 16.689], [8.784, 2.581, 24.015], [7.392, 6.078, 20.272], [2.093, 2.67, 20.361], [4.685, 0.831, 24.446], [3.495, 1.465, 17.814], [7.492, 0.833, 24.38], [9.932, 0.831, 24.444], [7.512, 8.783, 16.849], [6.208, 0.859, 20.642], [7.495, 4.333, 24.392], [3.958, 2.336, 19.746], [6.115, 0.832, 22.914], [7.526, 2.589, 22.431], [2.055, 9.447, 20.104], [10.254, 6.083, 22.631], [9.936, 4.329, 24.446], [1.349, 0.829, 20.614], [0.869, 0.832, 22.922], [8.784, 6.079, 24.017], [3.376, 10.234, 18.706], [7.923, 7.521, 18.38], [6.118, 7.832, 22.914], [6.222, 7.674, 20.685], [0.777, 9.522, 16.5], [7.364, 0.317, 16.74], [1.243, 6.008, 18.503], [2.277, 2.578, 22.44], [9.989, 7.175, 18.45], [4.999, 2.582, 22.626], [5.285, 3.904, 19.209], [9.585, 5.642, 17.015], [4.116, 6.104, 14.889], [7.717, 8.434, 12.239], [0.873, 8.969, 18.48], [4.361, 3.79, 17.223], [1.697, 5.727, 13.593], [1.854, 3.73, 15.875], [5.66, 2.647, 15.969], [9.968, 0.58, 16.246], [1.361, 7.662, 13.93], [0.944, 7.811, 20.754], [7.506, 4.198, 18.516], [8.196, 4.527, 16.923], [7.765, 2.903, 15.972], [1.948, 2.881, 18.273], [3.686, 6.686, 17.557], [7.888, 9.411, 14.746], [4.129, 1.23, 15.821], [2.913, 4.267, 14.055], [3.954, 7.525, 15.856], [10.137, 2.46, 14.757], [0.531, 2.364, 16.268], [3.159, 0.369, 14.058], [5.82, 1.994, 18.116], [9.843, 7.864, 13.759], [8.526, 0.899, 19.183], [6.858, 0.682, 19.056]]}, "run_times": ["melt and quench of 2 cells with the learned potential PET-MAD, 64 runs (170 atoms): 1,964 to 9,350 s each on 4 vCPUs (AMD EPYC, Intel Xeon).", "r²SCAN relaxation, 128 runs (170 atoms): 116 to 1,309 s each on 16 vCPUs (AMD EPYC, Intel Xeon).", "HSE06 single point, 4 runs (170 atoms): 805 to 995 s each on 16 vCPUs (Intel Xeon)."]}